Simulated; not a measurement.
{"formula": "Li2Hg2In", "space_group": "P4/mbm", "property": "plasma frequency and Fermi velocity", "method": {"name": "r²SCAN", "program": "The DFT code and BoltzTraP2 26.3.1", "known_error": "In our tests on 28 metals, its plasma frequencies missed the measured ones by 13% in the median and were mostly too high, most of all in the magnets Fe and FeSn, at 1.7 and 2.6 times the measured."}, "notes": ["BoltzTraP2 interpolated the bands from 686 irreducible k-points. The sums over the Fermi surface are at 300 K, without spin–orbit coupling. The plasma frequency is Drude's, unscreened. All electrons are taken to have one mean free path λ, which isn't calculated. Correlations that make electrons heavier are left out."], "values": {"plasma_frequency_eV": 6.41, "rms_fermi_velocity_1e5_m_per_s": 10.1, "resistivity_times_mean_free_path_1e-16_ohm_m2": 12.8}, "structure": {"cell": {"a": 7.77, "c": 3.311}, "sites": [["Li", "4g", 0.1635, 0.6635, 0], ["Hg", "4h", 0.3655, 0.8655, 0.5], ["In", "2b", 0, 0, 0.5]], "relaxed_in": "r²SCAN", "starting_structure": "a calculated one from the Alexandria database"}, "ground_state": {"method": "r²SCAN", "program": "dft", "energy_above_hull_meV_per_atom": 9, "magnetic_order": "none"}, "notes_on_the_results": {"notes": ["On their own k-mesh, these sums have 0.31 states per eV and atom at the Fermi level.", "The resistivity times λ is 13.0 × 10⁻¹⁶ Ω m² in the ab plane and 12.5 along c, with a harmonic mean of 12.8."]}, "run_times": {"this_property": ["r²SCAN single point with band energies (10 atoms, 216 k-points, bands at 48 k-points): 20 s on 4 vCPUs (Intel Xeon).", "r²SCAN single point with band energies, 6 runs (10 atoms, 216 k-points): from 13 s (bands at 117 k-points) to 29 s (bands at 686 k-points) on 16 vCPUs (Intel Xeon), summing to 2.1 min.", "BoltzTraP2, band interpolation and Boltzmann transport, 4 runs (10 atoms): from 10 s (7 bands, 48 irreducible k-points) to 19 s (8 bands, 273 irreducible k-points) on 4 vCPUs (AMD EPYC), summing to 53 s.", "Together these used 38 vCPU-minutes."]}}